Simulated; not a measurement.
{"material": "amorphous In₉₁Sn₉ oxide", "nominal_atomic_percent": {"In": 35.76, "O": 60.71, "Sn": 3.54}, "how_its_cells_were_made": "The learned potential PET-MAD-S 1.6 cooled 6 melts of about 100 atoms (starting temperature 3300 to 3700 K) at 75 to 660 K/ps, with its pressure corrected to DFT's, to 45% of their starting temperature, and then to 300 K in a few ps. VASP, in r²SCAN+rVV10 without spin, then relaxed each glass's atoms and volume at 0 K. Springs kept the hot anions from pairing. So fast a quench leaves more disorder than a real glass has, and the composition may really crystallise or unmix.", "cell": "Number 2 of 6. One cell's values scatter about the glass's.", "atoms_in_the_cell": {"In": 36, "O": 60, "Sn": 3}, "structure": {"method": "A learned potential's quench, last relaxed in r²SCAN+rVV10 by our DFT code.", "cubic_cell_side_angstrom": 10.915, "positions_angstrom": {"In": [[8.25, 5.55, 0.18], [1.48, 5.88, 2.6], [9.62, 2.7, 8.2], [7.25, 0.45, 9.19], [9.48, 7.82, 4.51], [10.21, 2.81, 0.88], [0.89, 5.01, 5.94], [0.6, 0.33, 9.71], [9.34, 1.03, 4.33], [2.89, 9.34, 1.19], [6.43, 2.49, 3.91], [6.12, 4.18, 8.56], [9.46, 10.41, 7.01], [4.21, 0.96, 10.75], [7.64, 10.61, 1.46], [7.13, 2.66, 0.53], [6.14, 7.78, 10.03], [3.16, 6.64, 10.46], [0.99, 7.99, 7.37], [9.19, 8.43, 9.61], [0.19, 5.62, 10.24], [5.43, 5.18, 1.7], [4.67, 10.61, 3.61], [2.46, 3.6, 0.67], [2.69, 3.48, 8.24], [6.94, 7.92, 2.76], [3.45, 3.5, 4.53], [9.03, 6.17, 7.51], [1.55, 1.23, 2.56], [3.63, 9.78, 8.53], [4.92, 1.08, 6.76], [1.32, 9.4, 4.27], [1.28, 1.14, 6.48], [3.79, 7.32, 4.45], [4.03, 6.73, 7.53], [6.6, 5.73, 5.12]], "O": [[10.08, 1.42, 6.26], [0.28, 7.64, 3.26], [10.43, 2.26, 3.02], [5.48, 6.53, 3.36], [1.62, 7.52, 0.92], [8.38, 5.96, 3.94], [9.82, 6.94, 0.49], [7.91, 6.7, 9.37], [7.3, 10.88, 7.0], [7.51, 9.48, 10.33], [7.44, 8.2, 4.88], [2.66, 7.91, 8.65], [10.63, 7.04, 8.77], [10.19, 4.43, 7.22], [0.52, 10.02, 7.74], [9.66, 4.07, 10.07], [7.51, 2.57, 8.83], [2.68, 5.58, 4.29], [5.42, 8.56, 8.15], [8.27, 3.05, 4.74], [4.31, 8.34, 10.9], [10.56, 9.58, 10.66], [2.03, 3.11, 6.03], [3.69, 2.83, 10.14], [4.9, 5.97, 9.24], [5.14, 0.37, 8.81], [6.72, 6.79, 1.0], [7.52, 0.73, 3.39], [2.44, 5.46, 7.24], [4.67, 1.57, 4.65], [5.94, 9.63, 2.28], [5.41, 4.13, 4.72], [2.59, 10.52, 10.23], [4.65, 3.12, 7.47], [0.96, 10.05, 2.17], [3.29, 8.94, 3.28], [0.59, 4.6, 1.2], [8.48, 8.5, 7.44], [1.71, 0.5, 4.51], [1.05, 1.76, 0.49], [0.17, 4.88, 4.01], [2.27, 8.21, 5.73], [6.22, 0.84, 0.25], [7.2, 5.28, 7.06], [2.07, 4.92, 9.82], [5.1, 10.02, 5.61], [0.93, 2.12, 8.46], [6.48, 4.43, 10.67], [5.24, 7.16, 5.95], [3.02, 0.35, 7.22], [3.42, 5.46, 1.31], [10.53, 6.9, 6.09], [8.74, 1.34, 0.66], [5.79, 3.19, 2.07], [3.55, 0.39, 1.84], [9.43, 0.62, 8.89], [2.58, 3.03, 2.7], [10.09, 9.86, 4.93], [8.84, 8.94, 2.3], [8.6, 4.08, 1.72]], "Sn": [[6.56, 9.0, 6.52], [10.7, 8.53, 1.45], [9.35, 4.18, 3.57]]}}, "density": {"method": "The volume that VASP's r²SCAN+rVV10 gave after the learned potential's quench.", "known_error": "It was 4% from the measured density (root mean square) in 45 oxide glasses and dense films.", "g_per_cm3": 6.96}, "thermal_conductivity": {"method": "Calculated by the harmonic theory of Allen and Feldman, in r²SCAN+rVV10 without spin, by our plane-wave PAW DFT code. That relaxed the cell's atoms again at its volume, to 0.003 eV/Å, and found its force constants by perturbation theory, at 500 eV and Γ. They were interpolated to 4×4×4 wavevectors, with the long-ranged forces of the Born charges. A mode's diffusivity sums its couplings to the others by the heat flux, and we gave that sum's delta function a Gaussian's standard deviation of 1 meV, which is four spacings of the lower half of the modes. The modes have Bose–Einstein statistics, and the structure is frozen at every temperature. Anharmonicity, the long free paths of sound waves, any electrons' heat and a film's interfaces are left out.", "known_error": "It usually reads low, and it failed its check on films. For about 55 bulk oxide glasses at room temperature, it gave a median 0.8 of the measured value, and 0.65 to 1.1 for eight in ten. About a quarter of those were measured as diffusivities, which we multiplied by our own heat capacities. For 19 oxide and nitride films the median was 0.8 too, but that range was 0.5 to 1.6, and it predicted the changes between one laboratory's films no better than assuming none. In–Zn and In–Ga–Zn oxides read 0.45 to 0.75, and no oxide of Hf or Zr could be checked. Other temperatures are nearly unchecked, and the cold values can be much lower still, as Si₃N₄'s was at 100 K.", "at_300_k_w_per_m_k": 0.823, "along_x_y_and_z_at_300_k_w_per_m_k": [0.845, 0.802, 0.822], "by_temperature_w_per_m_k": {"100 K": 0.464, "150 K": 0.61, "200 K": 0.709, "250 K": 0.777, "300 K": 0.823, "400 K": 0.878, "500 K": 0.907, "600 K": 0.924}}, "dielectric_response": {"method": "Perturbation theory in r²SCAN+rVV10 by our DFT code, on a shifted 2×2×2 mesh, with the ions' part from the harmonic modes at Γ. One soft mode can dominate that part in a cell.", "known_error": "These weren't themselves checked against measurements. In 356 oxide cells both constants were a median 2% above those of a method in VASP, whose static constant erred by about 25% against measured oxides. That one was 1.6 to 1.8 times too high for five of nine films with much La or Zr, and only 0.4 to 0.6 of the four highest measured constants, those of Nb₂O₅, SrTa₂O₆, LaLuO₃ and a bismuth borate.", "electronic_dielectric_constant": 4.58, "static_dielectric_constant": 15.0, "mean_born_charges_e": {"In": 3.29, "O": -2.17, "Sn": 3.99}}, "notes_on_the_results": {"remarks": ["3 of the 6 melts showed Bragg peaks at first, and ended amorphous only when cooled again, faster."]}, "run_times": ["r²SCAN+rVV10 relaxation, perturbation theory with a field and Allen–Feldman sums in our DFT code (99 atoms): 634 s on 16 vCPUs (AMD EPYC)."]}